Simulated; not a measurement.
{"formula": "CoRh2", "space_group": "P-3m1", "property": "orbital make-up of the electronic states", "method": {"name": "r²SCAN, with Löwdin's projections of the states", "program": "our DFT code", "known_error": "In our tests on 61 crystals, our DFT code and VASP agreed within 0.05 eV on a centre and 1 point on a share nine times in ten, but another choice of orbitals often changes a share by 10 to 60% of itself, and typically moves a centre by 0.1 eV, or by 0.3 for an early metal's d and 0.7 for a metal's p."}, "notes": ["Our DFT code projects the states on free atoms' orbitals, made orthogonal by Löwdin's method, and our own script averages over energy, so counts and shares are approximate.", "A shell's centre is the mean energy of the middle 80% of its filled states, over all its element's atoms, and its marks are the means around their 10% and 90% points. Its count includes its share of the bonds, so a formally empty shell has one too.", "Energies are from the Fermi level, and states are counted down to −12 eV. A shell may have gaps between its marks, so its centre is a mean and needn't be a level. Weight in a distant band can pull a mark far out, and the centre too.", "Densities of states are of both spins, and are converged to about 5%, except beside narrow peaks and in dips. Those at the Fermi level are averaged over about 0.1 eV, so beside a steep edge they take in its tail.", "The rest of the states lies in shells that aren't named, such as most elements' outer s, or in no orbital, as between the atoms. Most metals' empty p shells aren't projected on, so their neighbours' counts and shares take in part of that weight.", "The remaining notes are on the crystal's structure and ground state.", "r²SCAN puts the magnetic metals Cr, Fe and Co too low in energy beside many of their compounds, so one that has been made can seem unstable, most of all where that element is among its competing phases.", "r²SCAN can give a metal moments that are too large, or that the real one lacks, and can choose the wrong order."], "values": {"filled_shells": {"Co 3d": {"electrons_per_atom": 7.6, "centre_eV": -2.96, "lower_mark_eV": -5.1, "upper_mark_eV": -0.8}, "Rh 4d": {"electrons_per_atom": 8.2, "centre_eV": -3.03, "lower_mark_eV": -5.4, "upper_mark_eV": -0.7}}, "states_at_the_fermi_level_per_eV_per_atom": 1.18, "mean_states_per_eV_per_atom_in_ranges_from_the_fermi_level": {"−1.5 to 0 eV": 1.35, "−0.3 to 0 eV": 1.15, "0 to 0.3 eV": 1.07, "0 to 1.5 eV": 1.09}, "shares_at_the_fermi_level_percent": {"Rh 4d": 64, "Co 3d": 29, "the rest": 6}, "states_at_the_fermi_level_per_eV_per_atom_of_its_element": {"Co 3d": 1.04, "Rh 4d": 1.14}}, "structure": {"cell": {"a": 2.651, "c": 6.399}, "sites": [["Co", "1a", 0, 0, 0], ["Rh", "2d", "1/3", "2/3", 0.3214]], "relaxed_in": "r²SCAN", "starting_structure": "a calculated one from the Alexandria database"}, "ground_state": {"method": "r²SCAN", "program": "our DFT code", "energy_above_hull_meV_per_atom": 55, "magnetic_order": "antiferromagnetic"}, "notes_on_the_results": {"notes": ["Within 1.5 eV of the Fermi level the density of states, per eV and atom and averaged over about 0.1 eV, is highest (1.80) at +0.85 eV. Within 1.5 eV of the Fermi level it is lowest (0.30) at the upper end of that range."]}, "run_times": {"this_property": ["Our DFT code, r²SCAN single point with density of states, 2 runs (6 atoms, 4,704-point k-mesh for the density of states, spin-polarised): 25 s (675 k-points) and 35 s (2,645 k-points) on 16 vCPUs (Intel Xeon)."]}}